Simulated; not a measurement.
{"material": "amorphous Y₁O₀.₉₁N₀.₃₉ on monolayer MoS₂", "family": "amorphous insulators on monolayer channels", "design": {"channel": "MoS2", "host": "Y", "guest": null, "share": 0.5, "nitrogen": 0.3}, "what": "one periodic stack of amorphous Y₁O₀.₉₁N₀.₃₉ and monolayer MoS₂, with two interfaces", "formula": "Mo12Y48H8N20O46S24", "method": "A stack is periodic, with one perfect trigonal prismatic sheet of 12 formula units between the two faces of a film of the insulator. The film was melted and quenched alone by the learned potential PET-MAD, with every mass set to 25 u, and four hydrogens on each face, which extra anions balance (two H₂O in an oxide). Restraints kept it within 21 Å, the anions apart, and each hydrogen on an anion near its face. That potential, with D3's dispersion, laid the sheet on the film and set the stack's height. Then r²SCAN+rVV10 relaxed its atoms for up to about eight steps at Γ, and r²SCAN at one other k-point lined up the sheet and the film's middle by the potentials at their atoms. The insulator's edges are medians over 6 cells of the glass alone, which PET-MAD quenched and r²SCAN relaxed. They are from PBE0 with 1/ε∞ of exact exchange, in one snapshot of PET-MAD's zero-point and 300 K vibrations. The sheet is cut from the 2H crystal, as r²SCAN+rVV10 relaxes that. Its edges are the free sheet's in HSE06, each moved as spin–orbit coupling moves r²SCAN's. The code is our DFT code, but for the crystal, the spin–orbit shifts and the glass's ε∞, which are VASP's.", "check_against_measurements": {"summary": "This method failed its check, against 20 barriers for holes by photoemission on MoS₂ and WS₂ of one or more layers. A change of insulator was 1.31 eV off (root mean square), where 0.5 was allowed and predicting no change gives 1.28. The values were 1.0 eV off, and the worst, one each of TiO₂ and ZnO, 2.5 eV. Three changes of channel on silica were 0.95 eV off, against 0.57. Six conduction edges by internal photoemission were from 0.4 eV too low to 1.4 eV too high. These figures are from before hydrogen was tethered to the anions in the melt. The channel's gap, which the barrier for electrons subtracts, is unchecked, as are the density, the permittivity and the bonds.", "properties": {}}, "caveats": ["The barriers rest on the dipoles of the film's faces, which the potential and the assumed amount of hydrogen set, and the standard errors leave that out. The potential feels no long-range field, and nothing keeps a film unpolarised. So a stack's barriers are for the film's middle, between faces whose own can differ by 2 eV. An insulator that is grown on a sheet may meet it quite differently, and its screening of the sheet's gap isn't included.", "A stack has a gap if r²SCAN gives it over 0.3 eV at its one k-point. The others are averaged in, and the mean is unsound if they are the majority.", "By our own rule, a cell is partly crystallised if its cations' strongest Bragg peak is over half a perfect crystal's. Glassy ones have 0.15 to 0.4 of it, and some lie between.", "The hybrid's gaps of these glasses can miss those of real films by about 2 eV either way. Silica's is 9.9 eV against a measured 8.9 (Afanas'ev and Stesmans, 2000).", "The quick quench leaves defects in some films, such as molecules of water, or silicon with under four anions."], "caution": "Some of these results are doubtful; see the notes after them.", "this_stack": {"electron_barrier_ev": 1.714, "hole_barrier_ev": -0.362, "r2scan_gap_at_one_k_point_ev": 0.621}, "mean_of_all_stacks": {"electron_barrier_ev": null, "hole_barrier_ev": null, "percent_with_a_gap": 18.75}, "partly_crystallised": false, "strongest_bragg_peak_of_the_cations": 0.442, "closest_pair_across_without_hydrogen": {"atoms": "S–O", "angstrom": 2.78}, "hydrogens_on_no_anion": 0, "oxygens_with_two_or_more_hydrogens": 0, "quench_ps": 14.7, "structure_from_learned_potential": {"lattice_angstrom": [[11.0, 0.0, 0.0], [-5.5, 9.526, 0.0], [0.0, 0.0, 25.191]], "sites_fractional": [["Mo", 0.1722, 0.6708, 0.0612], ["S", 0.8372, 0.3372, 0.0004], ["S", 0.8389, 0.3375, 0.1237], ["Mo", 0.3391, 0.0041, 0.0618], ["S", 0.0055, 0.6701, 0.9999], ["S", 0.0077, 0.6731, 0.1231], ["Mo", 0.1728, 0.1702, 0.0627], ["S", 0.8391, 0.8365, 0.9988], ["S", 0.8434, 0.8382, 0.121], ["Mo", 0.3374, 0.5051, 0.0617], ["S", 0.0075, 0.1711, 0.0006], ["S", 0.0035, 0.1698, 0.1237], ["Mo", 0.5042, 0.8368, 0.0612], ["S", 0.1707, 0.5031, 0.9995], ["S", 0.1715, 0.5054, 0.1234], ["Mo", 0.5065, 0.3364, 0.0638], ["S", 0.1748, 0.0067, 0.9993], ["S", 0.1721, 0.0027, 0.1235], ["Mo", 0.672, 0.6703, 0.0612], ["S", 0.3418, 0.3395, 0.003], ["S", 0.3389, 0.3397, 0.1242], ["Mo", 0.8396, 0.0034, 0.0613], ["S", 0.5045, 0.6702, 0.9993], ["S", 0.5031, 0.67, 0.1222], ["Mo", 0.6715, 0.1708, 0.0625], ["S", 0.3382, 0.8377, 0.999], ["S", 0.3381, 0.8366, 0.1231], ["Mo", 0.8399, 0.5044, 0.0625], ["S", 0.5056, 0.1713, 0.0009], ["S", 0.5048, 0.1681, 0.1248], ["Mo", 0.0082, 0.8384, 0.0604], ["S", 0.6716, 0.5004, 0.0015], ["S", 0.6736, 0.5067, 0.1246], ["Mo", 0.0051, 0.3377, 0.0619], ["S", 0.6729, 0.0058, 0.0006], ["S", 0.6721, 0.0021, 0.1235], ["O", 0.6071, 0.9172, 0.8777], ["N", 0.2838, 0.5815, 0.8551], ["N", 0.1309, 0.3663, 0.4748], ["Y", 0.5809, 0.5517, 0.2396], ["Y", 0.9527, 0.2611, 0.7366], ["N", 0.846, 0.364, 0.6914], ["O", 0.2061, 0.726, 0.6964], ["Y", 0.6138, 0.4777, 0.3793], ["N", 0.4876, 0.6553, 0.4714], ["Y", 0.9464, 0.9519, 0.7604], ["N", 0.4257, 0.4819, 0.7772], ["Y", 0.1319, 0.4133, 0.3923], ["O", 0.6268, 0.2684, 0.8735], ["N", 0.6844, 0.81, 0.3713], ["O", 0.482, 0.8518, 0.5517], ["N", 0.0403, 0.4592, 0.788], ["Y", 0.2719, 0.5723, 0.7561], ["Y", 0.0527, 0.7006, 0.4164], ["Y", 0.3927, 0.8045, 0.4645], ["Y", 0.6295, 0.9243, 0.7337], ["Y", 0.4612, 0.1478, 0.4171], ["O", 0.4191, 0.016, 0.4878], ["Y", 0.5004, 0.6599, 0.5644], ["O", 0.473, 0.6369, 0.2848], ["Y", 0.8445, 0.3713, 0.8457], ["O", 0.4216, 0.1666, 0.7853], ["O", 0.9741, 0.9135, 0.8457], ["N", 0.0673, 0.2013, 0.3513], ["O", 0.7271, 0.7353, 0.5583], ["N", 0.6654, 0.3065, 0.3637], ["Y", 0.1565, 0.6835, 0.861], ["O", 0.0534, 0.7377, 0.3292], ["Y", 0.8378, 0.3137, 0.6098], ["Y", 0.1195, 0.5249, 0.53], ["O", 0.7324, 0.0791, 0.3141], ["Y", 0.8763, 0.4896, 0.3196], ["Y", 0.5375, 0.0604, 0.846], ["Y", 0.4353, 0.2574, 0.6043], ["O", 0.4945, 0.9554, 0.3954], ["O", 0.1795, 0.3808, 0.7033], ["Y", 0.2949, 0.9029, 0.7555], ["O", 0.0313, 0.329, 0.581], ["O", 0.4621, 0.9412, 0.2749], ["Y", 0.9348, 0.1746, 0.5104], ["O", 0.1698, 0.2669, 0.243], ["O", 0.1645, 0.9291, 0.4243], ["O", 0.2196, 0.1779, 0.6399], ["Y", 0.9658, 0.5859, 0.7287], ["O", 0.3154, 0.9874, 0.6001], ["Y", 0.6216, 0.8673, 0.2745], ["N", 0.7342, 0.5794, 0.2995], ["O", 0.9462, 0.2691, 0.8874], ["Y", 0.613, 0.2425, 0.7198], ["Y", 0.4548, 0.6499, 0.371], ["Y", 0.6126, 0.5765, 0.7246], ["N", 0.5069, 0.3581, 0.6827], ["Y", 0.2842, 0.2553, 0.3138], ["O", 0.403, 0.4251, 0.5683], ["O", 0.2398, 0.1583, 0.4909], ["N", 0.3723, 0.4169, 0.3801], ["Y", 0.8436, 0.6869, 0.8438], ["Y", 0.1954, 0.049, 0.8432], ["O", 0.6827, 0.7664, 0.2105], ["Y", 0.1639, 0.3513, 0.8555], ["Y", 0.8678, 0.7955, 0.3274], ["O", 0.7801, 0.087, 0.5792], ["O", 0.2683, 0.679, 0.3867], ["Y", 0.2172, 0.3778, 0.6208], ["N", 0.826, 0.6348, 0.4244], ["O", 0.1, 0.18, 0.7897], ["O", 0.7463, 0.5083, 0.7778], ["Y", 0.3813, 0.8233, 0.6348], ["Y", 0.3721, 0.3929, 0.477], ["O", 0.0705, 0.7482, 0.791], ["Y", 0.131, 0.9504, 0.6462], ["N", 0.6282, 0.5915, 0.8803], ["N", 0.2978, 0.2553, 0.8824], ["Y", 0.5911, 0.0759, 0.5406], ["Y", 0.3021, 0.8781, 0.3328], ["N", 0.558, 0.3553, 0.4616], ["O", 0.9346, 0.5738, 0.8823], ["O", 0.304, 0.925, 0.8504], ["Y", 0.9459, 0.1713, 0.2758], ["O", 0.8995, 0.4918, 0.5471], ["O", 0.3425, 0.0969, 0.3393], ["Y", 0.7777, 0.4018, 0.4584], ["Y", 0.8644, 0.6616, 0.5848], ["O", 0.7106, 0.1527, 0.7824], ["N", 0.5653, 0.7791, 0.658], ["Y", 0.608, 0.1811, 0.2888], ["O", 0.7134, 0.7804, 0.7762], ["O", 0.6188, 0.2359, 0.5948], ["O", 0.4873, 0.006, 0.6978], ["O", 0.2768, 0.5975, 0.5936], ["O", 0.9657, 0.4687, 0.3994], ["N", 0.8458, 0.3246, 0.26], ["O", 0.4732, 0.3048, 0.2507], ["O", 0.4327, 0.8081, 0.7809], ["O", 0.0244, 0.8687, 0.57], ["O", 0.7518, 0.1832, 0.4748], ["Y", 0.5144, 0.6956, 0.8442], ["Y", 0.2091, 0.9521, 0.5158], ["N", 0.8852, 0.9983, 0.4565], ["Y", 0.7324, 0.0325, 0.3962], ["O", 0.1643, 0.0019, 0.7322], ["Y", 0.296, 0.2588, 0.7304], ["O", 0.9073, 0.7277, 0.6682], ["Y", 0.7386, 0.7639, 0.4612], ["Y", 0.0943, 0.0859, 0.4222], ["O", 0.1754, 0.7292, 0.494], ["N", 0.858, 0.0338, 0.7003], ["O", 0.8664, 0.9464, 0.2708], ["Y", 0.7785, 0.9177, 0.624], ["Y", 0.5135, 0.3743, 0.8425], ["H", 0.4271, 0.2551, 0.2185], ["H", 0.1993, 0.2864, 0.2065], ["H", 0.8715, 0.3706, 0.2233], ["H", 0.782, 0.8318, 0.2186], ["H", 0.6277, 0.5876, 0.9206], ["H", 0.3155, 0.2531, 0.9221], ["H", 0.6753, 0.9432, 0.9056], ["H", 0.9137, 0.2137, 0.9193]]}, "structure_after_r2scan": {"lattice_angstrom": [[11.0, 0.0, 0.0], [-5.5, 9.526, 0.0], [0.0, 0.0, 25.191]], "sites_fractional": [["Mo", 0.1912, 0.7031, 0.0587], ["S", 0.8575, 0.3716, 0.9974], ["S", 0.8585, 0.3704, 0.1215], ["Mo", 0.3575, 0.0373, 0.0594], ["S", 0.0238, 0.7033, 0.9972], ["S", 0.0266, 0.7057, 0.1214], ["Mo", 0.1909, 0.2036, 0.0598], ["S", 0.8567, 0.8693, 0.9964], ["S", 0.8588, 0.8715, 0.1199], ["Mo", 0.356, 0.5393, 0.0588], ["S", 0.0265, 0.205, 0.9971], ["S", 0.0226, 0.2032, 0.121], ["Mo", 0.5239, 0.8706, 0.058], ["S", 0.1907, 0.5373, 0.9959], ["S", 0.1907, 0.5382, 0.1216], ["Mo", 0.5254, 0.3705, 0.0611], ["S", 0.1916, 0.0383, 0.9968], ["S", 0.1907, 0.0368, 0.1215], ["Mo", 0.6897, 0.7041, 0.0593], ["S", 0.36, 0.3725, 0.9996], ["S", 0.3572, 0.3728, 0.1221], ["Mo", 0.8578, 0.0371, 0.0585], ["S", 0.5231, 0.7036, 0.9957], ["S", 0.5216, 0.7045, 0.12], ["Mo", 0.691, 0.2042, 0.0596], ["S", 0.3571, 0.871, 0.9962], ["S", 0.3579, 0.8697, 0.1207], ["Mo", 0.8591, 0.5376, 0.0603], ["S", 0.5241, 0.205, 0.998], ["S", 0.5241, 0.2018, 0.1223], ["Mo", 0.0252, 0.8713, 0.0587], ["S", 0.6921, 0.5355, 0.9993], ["S", 0.6919, 0.5394, 0.1226], ["Mo", 0.0253, 0.3719, 0.0593], ["S", 0.6918, 0.0394, 0.9965], ["S", 0.6909, 0.0359, 0.1209], ["O", 0.608, 0.9179, 0.8558], ["N", 0.2749, 0.5744, 0.8822], ["N", 0.1241, 0.3482, 0.4767], ["Y", 0.5837, 0.5394, 0.2429], ["Y", 0.9433, 0.2522, 0.7386], ["N", 0.8486, 0.3649, 0.6928], ["O", 0.1814, 0.7491, 0.6855], ["Y", 0.6146, 0.4671, 0.3829], ["N", 0.4838, 0.6424, 0.4738], ["Y", 0.9404, 0.9381, 0.7602], ["N", 0.404, 0.4813, 0.7799], ["Y", 0.1296, 0.4018, 0.3946], ["O", 0.6222, 0.2707, 0.874], ["N", 0.6808, 0.7991, 0.3729], ["O", 0.4795, 0.8403, 0.556], ["N", 0.062, 0.4715, 0.7882], ["Y", 0.2681, 0.5601, 0.7414], ["Y", 0.0518, 0.6907, 0.4182], ["Y", 0.3938, 0.7946, 0.4652], ["Y", 0.6172, 0.9103, 0.7444], ["Y", 0.4627, 0.1369, 0.4195], ["O", 0.4187, 0.0021, 0.4889], ["Y", 0.4931, 0.646, 0.5655], ["O", 0.4745, 0.6237, 0.2861], ["Y", 0.8335, 0.3728, 0.8406], ["O", 0.4143, 0.1596, 0.7858], ["O", 0.9604, 0.9103, 0.8483], ["N", 0.0673, 0.1909, 0.354], ["O", 0.7225, 0.7317, 0.5621], ["N", 0.6682, 0.2975, 0.3672], ["Y", 0.1528, 0.671, 0.8522], ["O", 0.053, 0.7259, 0.3312], ["Y", 0.8341, 0.304, 0.6119], ["Y", 0.1143, 0.5119, 0.5316], ["O", 0.7321, 0.0666, 0.3163], ["Y", 0.8741, 0.4772, 0.322], ["Y", 0.5241, 0.068, 0.8434], ["Y", 0.4297, 0.2462, 0.6047], ["O", 0.4937, 0.9459, 0.3956], ["O", 0.163, 0.3559, 0.6995], ["Y", 0.281, 0.8993, 0.7559], ["O", 0.0221, 0.3146, 0.5813], ["O", 0.4638, 0.9265, 0.2764], ["Y", 0.9196, 0.1581, 0.5137], ["O", 0.1685, 0.2525, 0.2446], ["O", 0.159, 0.9207, 0.4259], ["O", 0.2141, 0.158, 0.6379], ["Y", 0.9522, 0.5889, 0.7256], ["O", 0.3262, 0.9836, 0.5982], ["Y", 0.6242, 0.8537, 0.278], ["N", 0.7343, 0.5702, 0.3024], ["O", 0.9329, 0.2584, 0.8772], ["Y", 0.609, 0.236, 0.7144], ["Y", 0.4518, 0.6351, 0.3723], ["Y", 0.5981, 0.5742, 0.7236], ["N", 0.495, 0.3525, 0.6839], ["Y", 0.2838, 0.2414, 0.3163], ["O", 0.3997, 0.4141, 0.5684], ["O", 0.242, 0.1473, 0.4946], ["N", 0.3717, 0.4021, 0.382], ["Y", 0.8328, 0.6837, 0.8428], ["Y", 0.1809, 0.0472, 0.846], ["O", 0.684, 0.7537, 0.2106], ["Y", 0.1619, 0.3571, 0.8516], ["Y", 0.8694, 0.7847, 0.3316], ["O", 0.7687, 0.0717, 0.5842], ["O", 0.2694, 0.6684, 0.3879], ["Y", 0.2079, 0.3545, 0.6176], ["N", 0.8245, 0.6273, 0.4257], ["O", 0.0944, 0.1681, 0.7895], ["O", 0.7351, 0.4948, 0.7794], ["Y", 0.3779, 0.8153, 0.6365], ["Y", 0.3718, 0.3815, 0.4786], ["O", 0.0454, 0.7485, 0.7867], ["Y", 0.1327, 0.9251, 0.6459], ["N", 0.6156, 0.5827, 0.8799], ["N", 0.292, 0.2549, 0.8818], ["Y", 0.578, 0.0647, 0.5477], ["Y", 0.3023, 0.8649, 0.3338], ["N", 0.5581, 0.3437, 0.4655], ["O", 0.9345, 0.5743, 0.8786], ["O", 0.2896, 0.9199, 0.8488], ["Y", 0.9451, 0.1581, 0.2794], ["O", 0.8918, 0.4777, 0.5492], ["O", 0.3511, 0.0872, 0.3396], ["Y", 0.7771, 0.3896, 0.4603], ["Y", 0.8511, 0.6466, 0.5859], ["O", 0.7034, 0.1619, 0.7826], ["N", 0.5489, 0.7542, 0.6685], ["Y", 0.6048, 0.1651, 0.2934], ["O", 0.7108, 0.764, 0.7779], ["O", 0.6094, 0.2141, 0.6117], ["O", 0.4785, 0.9887, 0.7044], ["O", 0.2699, 0.5826, 0.5979], ["O", 0.966, 0.4593, 0.402], ["N", 0.8433, 0.3108, 0.262], ["O", 0.4739, 0.2952, 0.2523], ["O", 0.3853, 0.7688, 0.7821], ["O", 0.0273, 0.8395, 0.5706], ["O", 0.7402, 0.1698, 0.4802], ["Y", 0.485, 0.6733, 0.8475], ["Y", 0.2082, 0.9392, 0.5159], ["N", 0.8801, 0.9882, 0.4589], ["Y", 0.7293, 0.021, 0.3983], ["O", 0.1576, 0.9982, 0.7297], ["Y", 0.2804, 0.2412, 0.7286], ["O", 0.8843, 0.7224, 0.6694], ["Y", 0.7348, 0.7552, 0.4625], ["Y", 0.0922, 0.0805, 0.4273], ["O", 0.1771, 0.7158, 0.4943], ["N", 0.8369, 0.022, 0.7073], ["O", 0.867, 0.9331, 0.2738], ["Y", 0.7606, 0.9011, 0.6318], ["Y", 0.5062, 0.3705, 0.8388], ["H", 0.425, 0.2426, 0.2209], ["H", 0.1986, 0.2733, 0.2084], ["H", 0.8736, 0.3624, 0.2263], ["H", 0.7831, 0.8173, 0.2189], ["H", 0.607, 0.5636, 0.9198], ["H", 0.3234, 0.2969, 0.9187], ["H", 0.6978, 0.9536, 0.8734], ["H", 0.8928, 0.1886, 0.9047]]}, "definitions": "The barrier for holes is the channel's valence edge less the insulator's, and that for electrons is the insulator's conduction edge less the channel's. By our own rule, the glass's valence edge passes over one filled level for every 20 anions, which in oxides usually puts it 0.2 to 0.7 eV under the highest, and with nitrogen can put it further. Its conduction edge passes over up to as many empty levels that are spread over fewer than ten atoms.", "notes_on_the_results": {"caveats": ["Half or more of this design's stacks partly crystallised, so its mean barriers aren't those of a wholly amorphous insulator."], "why_null": "Most of this design's stacks have no gap, so charge can cross their interfaces and pin the line-up. The mean barriers are left null, as are those of each stack with no gap."}, "run_times": ["r²SCAN and HSE06 on the channel in our DFT code, 2 runs (3 to 12 atoms): 8 to 30 s each on 16 vCPUs (AMD EPYC, Intel Xeon).", "melt, quench and vibrations of the glass with PET-MAD, 6 runs (99 atoms): 997 to 1,136 s each on 4 vCPUs (Intel Xeon).", "r²SCAN relaxation of the glass in our DFT code, 6 runs (99 atoms): 90 to 743 s each on 16 vCPUs (AMD EPYC).", "levels of the glass in our DFT code, once with HSE06 and twice with dielectric-dependent PBE0, 6 runs (99 atoms): 201 to 365 s each on 16 vCPUs (AMD EPYC).", "melt and quench of the film with PET-MAD, 16 runs (122 atoms): 657 to 1,640 s each on 4 vCPUs (AMD EPYC, Intel Xeon).", "relaxation of the sheet on the film with PET-MAD and D3, 16 runs (158 atoms): 178 to 999 s each on 4 vCPUs (AMD EPYC, Intel Xeon).", "r²SCAN+rVV10 relaxation of the stack in our DFT code, 16 runs (158 atoms): 54 to 138 s each on 16 vCPUs (AMD EPYC, Intel Xeon)."]}